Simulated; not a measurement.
{"formula": "CaLaCrTiO6", "space_group": "Pc", "property": "orbital make-up of the electronic states", "method": {"name": "r²SCAN+U (U = 1 eV on Cr and 1.4 eV on Ti), with Löwdin's projections of the states", "program": "our DFT code", "known_error": "In our tests on eleven compounds of Cr to Ni, VASP's U, which acts on other orbitals than our DFT code's, gave the d states 1 to 9 points more of the valence edge, in one made the lowest empty state another band's, and moved the d states' centre up by up to 0.4 eV and the anion's p down by up to 0.6 in the five where those were compared, while another choice of orbitals often changes a share by 10 to 60% of itself."}, "notes": ["Our DFT code projects the states on free atoms' orbitals, made orthogonal by Löwdin's method, and our own script averages over energy, so counts and shares are approximate.", "A shell's centre is the mean energy of the middle 80% of its filled states, over all its element's atoms, and its marks are the means around their 10% and 90% points. Its count includes its share of the bonds, so a formally empty shell has one too.", "What a shell has below the lowest energy that is counted, as in the 2s bands of N, O and F, is left out, so its count can be short.", "Energies are from the valence-band top, and states are counted down to −12 eV. A shell may have gaps between its marks, so its centre is a mean and needn't be a level. Weight in a distant band can pull a mark far out, and the centre too.", "The U lowers the filled states of the shell that it acts on and raises the empty ones, so these figures depend on its size.", "The shares of the highest filled and the lowest empty state are means over any states that are degenerate with them. Those within 0.3 eV can differ, since a flatter band nearby can outweigh that state.", "The rest of the states lies in shells that aren't named, such as most elements' outer s, or in no orbital, as between the atoms. Most metals' empty p shells aren't projected on, so their neighbours' counts and shares take in part of that weight.", "The empty d shell of Ca is projected on for the shares, and not for the counts.", "The d shells of Ca and La are wide enough to take in part of the neighbours' states, so their weight in the filled states can be too high.", "The f shell of La is empty in the free atom, so its count is mixed in from other states, and its weight in the filled states depends much on the projection.", "r²SCAN puts the empty f levels of La too low, so their share of the lowest empty states can be too high.", "The remaining notes are on the crystal's structure and ground state.", "In our tests on oxides, the gap in r²SCAN with a U missed measured ones by 0.5 eV on average, and was about as often too wide as too narrow.", "r²SCAN+U can choose the wrong magnetic order, or give one to a crystal that really has none."], "structure": {"cell": {"a": 5.449, "b": 5.483, "c": 9.446, "beta": 125.23}, "sites": [["Ca", "2a", 0, 0.2113, 0], ["La", "2a", 0.4877, 0.2764, 0.5009], ["Cr", "2a", 0.7414, 0.2509, 0.2499], ["Ti", "2a", 0.2432, 0.25, 0.7515], ["O", "2a", 0.0602, 0.0304, 0.2857], ["O", "2a", 0.4128, 0.4658, 0.2102], ["O", "2a", 0.4869, 0.0322, 0.7157], ["O", "2a", 0.5663, 0.2625, 0.9985], ["O", "2a", 0.9279, 0.2328, 0.502], ["O", "2a", 0.9963, 0.4611, 0.7896]], "relaxed_in": "r²SCAN+U (U = 1 eV on Cr and 1.4 eV on Ti)", "starting_structure": "a calculated one from the Materials Project"}, "values": {"filled_shells": {"La 5d": {"electrons_per_atom": 1.2, "centre_eV": -3.67, "lower_mark_eV": -5.1, "upper_mark_eV": -1.7}, "La 4f": {"electrons_per_atom": 0.2, "centre_eV": -2.6, "lower_mark_eV": -4.5, "upper_mark_eV": -1.2}, "Cr 3d": {"electrons_per_atom": 4.1, "centre_eV": -2.33, "lower_mark_eV": -4.9, "upper_mark_eV": -0.2}, "Ti 3d": {"electrons_per_atom": 1.9, "centre_eV": -4.07, "lower_mark_eV": -5.2, "upper_mark_eV": -2.2}, "O 2p": {"electrons_per_atom": 5.0, "centre_eV": -3.11, "lower_mark_eV": -4.9, "upper_mark_eV": -1.4}}, "shares_within_0.3_eV_of_the_valence_band_top_percent": {"Cr 3d": 56, "O 2p": 37, "La 5d": 1, "Ti 3d": 1, "Ca 3d": 1, "La 4f": 1, "the rest": 3}, "shares_within_0.3_eV_of_the_conduction_band_bottom_percent": {"Ti 3d": 62, "Cr 3d": 22, "O 2p": 7, "La 5d": 2, "La 4f": 2, "Ca 3d": 1, "the rest": 3}, "shares_of_the_highest_filled_state_percent": {"Cr 3d": 55, "O 2p": 39, "La 5d": 2, "Ca 3d": 1, "Ti 3d": 1, "La 4f": 1, "the rest": 2}, "shares_of_the_lowest_empty_state_percent": {"Ti 3d": 65, "Cr 3d": 23, "O 2p": 4, "La 5d": 3, "La 4f": 3, "Ca 3d": 1, "the rest": 1}}, "ground_state": {"method": "r²SCAN+U", "program": "our DFT code", "energy_above_hull_meV_per_atom": 2, "magnetic_order": "antiferromagnetic"}, "run_times": {"this_property": ["Our DFT code, r²SCAN+U single point with density of states, 2 runs (20 atoms, 100 k-points, 700-point k-mesh for the density of states, spin-polarised): 3.5 to 3.7 min each on 16 vCPUs (AMD EPYC).", "Of these, the runs added for the analysis of the shells (methods run: r²SCAN+U) used 56 vCPU-minutes.", "Of these, the runs added for the analysis of the band edges (methods run: r²SCAN+U) used 59 vCPU-minutes.", "A calculation may also rest on runs that weren't added for it."]}}